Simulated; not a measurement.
{"material": "Pnnm CrB₄(101) on Fm-3m Co₂FeAl(100)", "family": "joints between two conductors", "design": {"substrate": "Co2FeAl", "film": "CrB4", "fit": 1}, "method": "One abrupt interface between two stoichiometric slabs in vacuum, at 0 K, with the film strained to the substrate. Indices are on the axes of each space group's standard setting. Each crystal was relaxed beforehand in r²SCAN+rVV10 in VASP. The learned potential PET-MAD ranked its faces and endings, and with D3 chose the arrangement, and but for magnetic metals and some other magnets set the film's thinning and inner displacements and each slab's far face, which DFT holds as they are. r²SCAN+rVV10 in our DFT code (PAW, 480 eV, dipole correction) relaxed up to 6 Å on each side of the interface, and the same atoms of each slab alone, for up to three pairs of endings. The values are those of the pair with the highest work of separation less the cost of its two cuts, which is the potential's less what the bare slabs gain in DFT.", "check_against_measurements": {"summary": "The works were compared with published values for 30 pairs. The 6 pairs of solid elements, whose values rest on estimated surface energies, were 0.27 J/m² off (root mean square), but the 24 of a metal on a carbide, nitride or boride, mostly measured as liquid drops and then raised by 28% (the median by which the solid metals' calculated surface energies exceed their liquids' measured surface tensions), were 1.3 J/m² too high on average, and their differences hardly beat predicting none (1.15 against 1.26 J/m²). The work functions of 41 faces, nearly all of elements, were 0.31 eV off, and 0.11 eV too low on average. Works between other compounds, and the distance, are unchecked. About a fifth of the library was added after this comparison: most of its magnets, ordered alloys and semimetals, every crystal of over 24 atoms, and those with Pr, Nd or a noble gas.", "properties": {"work of separation": {"bar": "missed, with an error in a change of 1.18 J/m², against a bar of 0.45 and 1.44 for predicting no change", "least_change_taken_as_resolved": "1.45 J/m²"}, "contact potential": {"bar": "missed, with an error in a change of 0.41 eV, against a bar of 0.30 and 0.82 for predicting no change", "least_change_taken_as_resolved": "0.45 eV"}}}, "warnings": ["Nothing tests how far the two crystals would react in time, or whether this interface could be grown. Other faces, endings or oxygen contents can give very different values."], "substrate": {"formula": "Co2FeAl", "space_group": "Fm-3m", "lattice_lengths_A": [5.644, 5.644, 5.644], "face": "(100)", "cells_in_the_ending": 1, "outer_planes_before_relaxing": "Co₂, FeAl at 1.4 Å, Co₂ at 2.8 Å", "on_the_relaxed_bare_face": "each element's outermost atom lies at a depth of 0.0 Å for Co, 1.5 Å for Al and 1.6 Å for Fe", "bare_work_function_eV": 4.22}, "film": {"formula": "CrB4", "space_group": "Pnnm", "lattice_lengths_A": [4.706, 5.452, 2.845], "face": "(101)", "cells_in_the_ending": 1, "outer_planes_before_relaxing": "B₄, Cr₂ at 0.5 Å, B₄ at 1.0 Å, B₄ at 2.5 Å", "on_the_relaxed_bare_face": "each element's outermost atom lies at a depth of 0.0 Å for B and 0.5 Å for Cr", "note": "The lattice lengths are the unstrained crystal's, and the bare levels the strained film's.", "bare_work_function_eV": 5.29}, "fit": "1 cell of CrB₄(101) on 2 of Co₂FeAl(100), with [10-1] along [001], in 31.9 Å² and 90 atoms; the film is strained by +3.5% and +2.6% in the plane and −0.8% along its normal", "values": {"work_of_separation_J_per_m2": 4.73, "shortest_distance_across_A": 1.97, "contact_potential_eV": 1.07}, "standard_errors": {}, "definitions": {"work_of_separation_J_per_m2": "The energy to part the interface into two relaxed slabs, with the film still strained.", "shortest_distance_across_A": "The shortest distance between an atom of the substrate and one of the film.", "contact_potential_eV": "The film's work function less the substrate's, on the bare faces that join."}, "search": ["the learned potential PET-MAD, with D3's dispersion, relaxed 32 placings of 2 pairs of endings, and has a work of separation of 4.37 J/m² for this one", "Co₂FeAl ends, before relaxing and in one cell of its face, in Co₂, FeAl at 1.4 Å, Co₂ at 2.8 Å", "CrB₄ ends, before relaxing and in one cell of its face, in B₄, Cr₂ at 0.5 Å, B₄ at 1.0 Å, B₄ at 2.5 Å", "the potential has no spin, and was given Ni in place of Co and Cr in place of Fe", "in the search, ferromagnetic Co₂FeAl kept its bulk's structure throughout"], "other_endings": ["in the same DFT with Co₂FeAl ending in FeAl, Co₂ at 1.4 Å, FeAl at 2.8 Å, which ranks 1.73 J/m² behind: contact potential +1.28 eV and work of separation 2.99 J/m², with a bare work function of 4.01 eV for Co₂FeAl and B–Fe nearest across (its joined cell's furthest atom, of B, moved 0.18 Å)"], "bonding": "shortest distance across 1.97 Å (B–Co, the film's atom first); contacts within 1.17 times their covalent radii and 0.7 Å of both atoms' shortest: B–Co 37.7 per nm² at 1.97–2.31 Å, Cr–Co 12.6 per nm² at 2.48–2.51 Å", "structure": {"cell_A": [[3.991, 3.991, 0.0], [-3.991, 3.991, 0.0], [0.0, 0.0, 38.4]], "symbols": "Fe Al Co Co Fe Al Co Co Fe Al Co Co Fe Al Co Co Fe Al Co Co Fe Al Co Co Fe Al Co Co Fe Al Co Co Fe Al Co Co Fe Al Co Co B B B B Cr Cr B B B B B B B B Cr Cr B B B B B B B B Cr Cr B B B B B B B B Cr Cr B B B B B B B B Cr Cr B B B B", "substrate_atoms": 40, "positions_from_the_learned_potential_A": [[2.0, 2.0, 6.95], [0.0, 0.0, 6.95], [0.0, 2.0, 8.36], [-2.0, 3.99, 8.36], [0.0, 0.0, 9.77], [2.0, 2.0, 9.77], [-2.0, 3.99, 11.18], [0.0, 2.0, 11.18], [2.0, 2.0, 12.59], [0.0, 0.0, 12.59], [0.0, 2.0, 14.0], [-2.0, 3.99, 14.0], [0.0, 0.0, 15.41], [2.0, 2.0, 15.41], [-2.0, 3.99, 16.82], [0.0, 2.0, 16.82], [2.0, 2.0, 18.23], [0.0, 0.0, 18.23], [0.0, 2.0, 19.65], [-2.0, 3.99, 19.65], [2.0, 5.99, 6.95], [0.0, 3.99, 6.95], [0.0, 5.99, 8.36], [2.0, 3.99, 8.36], [0.0, 3.99, 9.77], [-2.0, 2.0, 9.77], [2.0, 3.99, 11.18], [-0.0, 5.99, 11.18], [2.0, 5.99, 12.59], [0.0, 3.99, 12.59], [0.0, 5.99, 14.0], [2.0, 3.99, 14.0], [0.0, 3.99, 15.41], [2.0, 5.99, 15.41], [2.0, 3.99, 16.82], [0.0, 5.99, 16.82], [2.0, 5.99, 18.23], [0.0, 3.99, 18.23], [0.0, 5.99, 19.65], [2.0, 3.99, 19.65], [-0.32, 6.31, 31.45], [-1.68, 3.68, 31.45], [2.68, 3.66, 31.3], [-0.34, 2.68, 31.3], [1.69, 5.69, 31.04], [1.7, 1.7, 31.04], [-3.29, 3.63, 30.81], [-0.37, 4.71, 30.82], [-0.36, 1.06, 30.7], [1.06, 3.64, 30.69], [-1.29, 5.27, 29.26], [1.27, 6.7, 29.26], [1.66, 2.71, 29.11], [-1.29, 1.67, 29.11], [0.67, 4.67, 28.69], [0.67, 0.68, 28.69], [-0.32, 6.61, 28.3], [-1.38, 3.68, 28.3], [2.6, 4.03, 28.18], [0.03, 2.61, 28.18], [-2.32, 4.26, 26.83], [0.26, 5.68, 26.84], [0.58, 1.67, 26.72], [1.65, 4.58, 26.72], [-0.38, 3.61, 26.31], [3.61, 3.61, 26.31], [-1.35, 5.56, 25.91], [-2.43, 2.65, 25.91], [1.55, 2.97, 25.79], [-1.03, 1.55, 25.79], [0.62, 7.2, 24.44], [-0.79, 4.62, 24.44], [-0.48, 0.61, 24.33], [0.6, 3.52, 24.34], [-1.44, 2.56, 23.92], [2.55, 2.56, 23.92], [-2.39, 4.52, 23.51], [0.52, 5.59, 23.51], [0.5, 1.92, 23.4], [1.91, 4.5, 23.4], [-0.41, 6.15, 22.0], [-1.84, 3.59, 22.0], [2.46, 3.58, 21.89], [-0.42, 2.47, 21.89], [1.55, 5.55, 21.59], [1.55, 1.56, 21.59], [-3.41, 3.48, 21.2], [-0.52, 4.58, 21.2], [-0.5, 0.83, 21.15], [0.83, 3.49, 21.15]], "relaxed_positions_A": [[2.0, 2.0, 6.95], [0.0, 0.0, 6.95], [0.0, 2.0, 8.36], [-2.0, 3.99, 8.36], [0.0, 0.0, 9.77], [2.0, 2.0, 9.77], [-2.0, 3.99, 11.18], [0.0, 2.0, 11.18], [2.0, 2.0, 12.59], [0.0, 0.0, 12.59], [0.0, 2.0, 14.0], [-2.0, 3.99, 14.0], [0.0, 0.0, 15.41], [1.99, 1.99, 15.41], [-1.99, 3.99, 16.82], [-0.0, 2.0, 16.83], [2.0, 1.99, 18.23], [0.03, 0.0, 18.21], [0.02, 2.06, 19.61], [-2.0, 3.94, 19.68], [2.0, 5.99, 6.95], [0.0, 3.99, 6.95], [0.0, 5.99, 8.36], [2.0, 3.99, 8.36], [0.0, 3.99, 9.77], [-2.0, 2.0, 9.77], [2.0, 3.99, 11.18], [0.0, 5.99, 11.18], [2.0, 5.99, 12.59], [0.0, 3.99, 12.59], [0.0, 5.99, 14.0], [2.0, 3.99, 14.0], [0.0, 3.99, 15.41], [1.99, 5.98, 15.41], [2.0, 3.99, 16.83], [-0.0, 5.99, 16.82], [1.99, 5.99, 18.23], [0.0, 4.02, 18.21], [-0.05, 5.99, 19.68], [2.06, 4.01, 19.61], [-0.3, 6.33, 31.44], [-1.66, 3.7, 31.44], [2.7, 3.68, 31.29], [-0.32, 2.7, 31.29], [1.71, 5.71, 31.03], [1.72, 1.72, 31.03], [-3.26, 3.65, 30.8], [-0.34, 4.72, 30.8], [-0.34, 1.08, 30.68], [1.08, 3.66, 30.68], [-1.27, 5.29, 29.24], [1.29, 6.72, 29.24], [1.68, 2.73, 29.1], [-1.27, 1.69, 29.1], [0.69, 4.69, 28.68], [0.69, 0.7, 28.67], [-0.3, 6.63, 28.29], [-1.36, 3.7, 28.29], [2.62, 4.05, 28.17], [0.05, 2.63, 28.17], [-2.3, 4.28, 26.82], [0.28, 5.7, 26.82], [0.6, 1.69, 26.71], [1.67, 4.6, 26.71], [-0.36, 3.63, 26.3], [3.63, 3.63, 26.3], [-1.32, 5.58, 25.89], [-2.4, 2.67, 25.89], [1.57, 2.99, 25.78], [-1.01, 1.57, 25.78], [0.64, 7.22, 24.4], [-0.77, 4.63, 24.4], [-0.48, 0.62, 24.29], [0.61, 3.52, 24.3], [-1.42, 2.57, 23.9], [2.57, 2.57, 23.9], [-2.36, 4.53, 23.48], [0.53, 5.62, 23.48], [0.52, 1.92, 23.36], [1.92, 4.51, 23.36], [-0.41, 6.17, 21.96], [-1.82, 3.59, 21.96], [2.42, 3.57, 21.85], [-0.42, 2.43, 21.85], [1.55, 5.55, 21.53], [1.55, 1.55, 21.53], [-3.4, 3.46, 21.11], [-0.53, 4.58, 21.11], [-0.52, 0.8, 21.02], [0.8, 3.47, 21.02]], "largest_force_eV_per_A": 0.03}, "run_times": ["structure search with the learned potential PET-MAD and D3 (90 atoms): 201 s on 16 vCPUs (AMD EPYC).", "r²SCAN+rVV10 relaxation of a slab in our DFT code (90 atoms): 3,603 s on 16 vCPUs (AMD EPYC).", "r²SCAN+rVV10 relaxation of a slab in our DFT code, 5 runs (40 to 90 atoms): 51 to 1,214 s each on 16 vCPUs (AMD EPYC).", "r²SCAN+rVV10 single point of a slab in our DFT code, 4 runs (40 to 90 atoms): 32 to 695 s each on 16 vCPUs (AMD EPYC, Intel Xeon).", "r²SCAN+rVV10 single point of a slab in our DFT code (90 atoms): 2,910 s on 16 vCPUs (Intel Xeon)."]}